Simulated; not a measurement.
{"formula": "Tl3BSe3", "space_group": "P2_1/m", "property": "point defect", "of": {"defect": "interstitial H"}, "method": {"name": "HSE06 supercell at one k-point, with the atoms held where r²SCAN+rVV10 left them after a search in PBEsol, and corrected for its size", "program": "VASP 6.6.1, with our DFT code for the band gap and the permittivities, our DFT code for the step to the valence-band top, and pydefect 0.10.1 for the correction", "known_error": "Hydrogen's levels were 0.09 eV from measured ones on average in eight semiconductors. Any check of this hybrid's levels against measurement, here or in the notes, used r²SCAN's step from the supercell's highest filled level to the valence-band top. None was repeated with the hybrid's own step, which is used here. That step is calculated in our DFT code, and is taken to be the same in VASP."}, "notes": ["Charges from +1 to −1 were calculated, in a supercell of 56 atoms whose images lie 12.2 Å apart. There, at one mean-value k-point, away from Γ, VASP relaxed 13 defect structures with PBEsol, and then, with r²SCAN+rVV10, the best at each charge that the defect held. A relaxation stops, often at its first step in the second functional, once it is predicted to gain under 4 meV more in the first or 8 meV in the second, and that gain is counted. One that runs out of steps may have up to 50 meV left. The size correction (after Kumagai and Oba) uses a static permittivity of 22 to 32 by axis.", "Only its likeliest places were calculated, so a lower one may have been missed. Only the nearest neighbours are listed, so longer bonds may be left out.", "The remaining notes are on the crystal's structure and ground state.", "Without spin–orbit coupling, a narrow gap in r²SCAN+rVV10 of a compound of Sb, Te, Hg or Tl can be too wide as well as too narrow.", "With spin–orbit coupling a gap in r²SCAN+rVV10 is usually too narrow, so it needn't be nearer the real one than the gap without."], "structure": {"cell": {"a": 5.546, "b": 10.098, "c": 6.832, "beta": 97.01}, "sites": [["Tl", "2e", 0.1921, 0.25, 0.0201], ["Tl", "4f", 0.2679, 0.5571, 0.6672], ["B", "2e", 0.6071, 0.25, 0.7389], ["Se", "2e", 0.3106, 0.25, 0.5519], ["Se", "4f", 0.2456, 0.5822, 0.1669]], "relaxed_in": "r²SCAN+rVV10", "starting_structure": "a measured one from the Crystallography Open Database"}, "values": {"host_band_gap_eV": 1.23, "stable_charges": [1, -1], "transition_levels": [{"charges": "+1/-1", "above_valence_band_eV": 0.42, "below_conduction_band_eV": 0.81}]}, "ground_state": {"method": "r²SCAN+rVV10", "program": "our DFT code", "energy_above_hull_meV_per_atom": 0, "magnetic_order": "none"}, "notes_on_the_results": {"notes": ["VASP then ran HSE06 on two of the defect's structures and on the perfect cell, with the atoms held. Those are the states that were stable in r²SCAN or might become so, and the hybrid hasn't tested any other charge. The valence-band top is the perfect cell's highest level, moved by HSE06's own step from its k-point to the true top, and the gap of 1.2 eV is HSE06's by our DFT code. These values leave out spin–orbit coupling, which narrows the ground state's gap by 0.14 eV. The step from the perfect cell's highest filled level to the valence-band top is 0.36 eV, by two HSE06 runs in our DFT code on r²SCAN+rVV10's structures: the perfect supercell at its one k-point, and the crystal's own cell on a k-mesh. Having only one k-point shifts that level, usually downwards through the exact exchange, and counting the step from it cancels that error.", "As the Fermi level rises through the gap, the defect's charge goes from +1 to −1. (+1/−1) lies 0.42 eV above the valence-band top and 0.81 eV below the conduction-band bottom. It takes more than one electron at once (negative U), and there the charge 0 lies 0.41 eV higher by a hydrogen-like estimate.", "Counting from the valence-band top, the study from r²SCAN+rVV10's energies, in the same gap, has (+1/−1) at 0.34 eV.", "At a charge of +1, it has 1 Se at 1.50 Å. At a charge of −1, it has 1 B at 1.21 Å."]}, "run_times": {"this_property": ["Our DFT code, r²SCAN single point (14 atoms, 24 k-points): 13 s on 4 vCPUs (AMD EPYC).", "Our DFT code, r²SCAN single point (14 atoms, 108 k-points): 11 s on 16 vCPUs (AMD EPYC).", "Our DFT code, r²SCAN single point with band energies, 3 runs (14 atoms, 24 k-points): from 10 s (bands at 57 k-points) to 13 s (bands at 78 k-points) on 16 vCPUs (AMD EPYC), summing to 33 s.", "Our DFT code, HSE06 single point with band energies (14 atoms, 40 k-points, bands at 5 k-points): 4.2 min on 16 vCPUs (AMD EPYC).", "Our DFT code, r²SCAN single point with band energies (14 atoms, 72 k-points, bands at 4 k-points): 17 s on 4 vCPUs (AMD EPYC).", "Our DFT code, r²SCAN DFPT Γ-point phonons, permittivity and Born charges with their ground state (14 atoms, 60 k-points, further k-points of its own for the field's response): 2.7 min on 16 vCPUs (AMD EPYC).", "pydefect, finite-size charge corrections, 18 runs: 2 to 3 s each on 4 vCPUs, summing to 43 s.", "Our DFT code, HSE06 single point of the perfect supercell for the step to the valence-band top (56 atoms, 1 k-point): 15 s on 16 vCPUs (Intel Xeon).", "Our DFT code, HSE06 single point with band edges for the step to the valence-band top (14 atoms, 60 k-points): 72 s on 16 vCPUs (Intel Xeon).", "Its runs, timed or not, include those on the perfect crystal, and the semilocal search for the defect's structures."]}}